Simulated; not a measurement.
{"formula": "Mg8B5N10I", "space_group": "Imma", "property": "point defect", "of": {"defect": "N on B's site", "site": ["B", "8h", 0, 0.0443, 0.6481]}, "method": {"name": "r²SCAN supercell at one k-point, searched from several starting structures in PBEsol, relaxed in VASP, given its energies by single points in our DFT code, corrected for its size, and set against HSE06's band edges", "program": "VASP 6.6.1 for the supercells' structures, with our DFT code for their energies, our DFT code for the band edges and the permittivity, and pydefect 0.10.1 for the correction", "known_error": "This sort of defect wasn't checked systematically, but donors' levels deeper than 0.1 eV were 0.4 eV from measured ones on average, and anion vacancies' 0.6 eV; formation energies were 0.5 eV off for Schottky and Frenkel pairs, nearly all in halides, and a like calculation of neutral oxygen vacancies was 0.8 eV off. All those tests but the oxygen vacancies' had VASP's energies for the supercells, and not our DFT code's. The cells weren't relaxed again in our DFT code, which would usually change the energies only slightly. A capture's relaxation and emission peak are more sensitive to that."}, "notes": ["Charges from +2 to 0 were calculated, in a supercell of 96 atoms whose images lie 9.9 Å apart. There, at one mean-value k-point, away from Γ, VASP relaxed twelve defect structures with PBEsol, and then, with r²SCAN, the best at each charge that the defect held. A relaxation stops, often at its first step in the second functional, once it is predicted to gain under 4 meV more in the first or 8 meV in the second, and that gain is counted. One that runs out of steps may have up to 50 meV left. The size correction (after Kumagai and Oba) uses a static permittivity of 5.2 to 7.2 by axis. Of three sites it is on the one that is lowest at a charge of +2, by 0.26 and 0.89 eV in PBEsol. Its other charges were started only there, and on another site its levels may differ.", "I₂ and N₂ are taken as no richer than at 1000 K and 1 bar, and all else is at 0 K.", "The remaining notes are on the crystal's structure and ground state.", "The gap in r²SCAN is typically 20 to 30% too narrow, by our tests."], "caution": "Some of these results are doubtful; see the notes after them.", "structure": {"cell": {"a": 9.347, "b": 13.526, "c": 11.18}, "sites": [["Mg", "8f", 0.2487, 0, 0], ["Mg", "8g", 0.25, 0.0657, 0.25], ["Mg", "8g", 0.25, 0.6452, 0.25], ["Mg", "8i", 0.2039, 0.25, 0.0252], ["B", "4e", 0, 0.25, 0.8463], ["B", "8h", 0, 0.0443, 0.6481], ["B", "8h", 0, 0.1138, 0.0994], ["N", "8i", 0.1425, 0.25, 0.8492], ["N", "16j", 0.1424, 0.0432, 0.65], ["N", "16j", 0.1431, 0.1152, 0.0972], ["I", "4e", 0, 0.25, 0.4031]], "relaxed_in": "r²SCAN", "starting_structure": "a measured one from the Crystallography Open Database"}, "values": {"host_band_gap_eV": 3.93, "stable_charges": [2, 1, 0], "further_charges_may_be_stable": true, "transition_levels": [{"charges": "+2/+1", "above_valence_band_eV": 1.77, "below_conduction_band_eV": 2.16}, {"charges": "+1/0", "above_valence_band_eV": 2.05, "below_conduction_band_eV": 1.88}], "formation_energy_with_fermi_level_at_valence_band_top_eV": {"+2": 0.07, "+1": 1.84, "0": 3.89}, "formation_energy_with_fermi_level_in_mid_gap_eV": 3.8, "growth_for_these_energies": {"favours_the_defect": "most", "chemical_potentials_from_elements_at_0_K_eV": {"N": -1.03, "B": -1.73}, "in_equilibrium_with": ["the phases into which the crystal would decompose, in its place", "N₂ gas at 1000 K and 1 bar", "solid BN from the Materials Project"]}, "opposite_growth": {"chemical_potentials_from_elements_at_0_K_eV": {"N": -2.31, "B": -0.45}, "in_equilibrium_with": ["the phases into which the crystal would decompose, in its place", "elemental Mg", "solid BN from the Materials Project", "solid Mg₃N₂ from the Materials Project"], "adds_to_formation_energy_eV": 2.55}, "unpaired_electrons": {"+2": 0, "+1": 1, "0": 0}, "capture_of_a_carrier": {"charge_before": 0, "captures": "hole", "zero_phonon_line_eV": 2.05, "relaxation_energy_eV": null, "mean_phonon_energy_meV": null, "huang_rhys_factor": null, "classical_barrier_to_nonradiative_capture_eV": null, "emission_peak_if_radiative_eV": null, "emission_width_at_300_K_eV": null}}, "ground_state": {"method": "r²SCAN", "program": "our DFT code", "energy_above_hull_meV_per_atom": 13, "magnetic_order": "none"}, "notes_on_the_results": {"notes": ["Aligned by the mean electrostatic potential, HSE06's valence-band top lies 0.57 eV below r²SCAN's, and its conduction-band bottom 0.19 eV above r²SCAN's, whose gap is 3.17 eV with the supercell's settings. These values leave out spin–orbit coupling, which hardly changes the ground state's gap. Unless it is said below, a deep level stays put while those edges move, so its depth changes by that edge's shift.", "The formation energies and levels are from single points in our DFT code with r²SCAN, at the same k-point, on the structures that VASP relaxed: the perfect cell's and the defect's at charges of +2, +1 and 0. The elements' energies are our DFT code's too, as the chemical potentials are. The structures, the spins, the orbitals that decide which states count and the relaxation that follows a capture are VASP's. So are r²SCAN's own gap and band edges above, and the energy by which the perfect crystal traps a carrier, which therefore compares only roughly with the energies here.", "At a charge of +2, it has 2 N at 1.18 Å, where B had 2 N at 1.33 Å. At a charge of +1, with one unpaired electron and 90% of the atoms' spin on three N, it has 2 N at 1.25 Å, where B had 2 N at 1.33 Å, and lies 0.4 Å off the site. At a charge of 0, it has 2 N at 1.31 Å, where B had 2 N at 1.33 Å, and lies 0.6 Å off the site.", "These energies put the crystal 13 meV per atom above its competing phases of other formulas, which is within the functional's error, so it is taken as level with them, which narrows the chemical potentials' range or fixes them.", "At a charge of 0 the defect can capture a hole from the valence-band top, which frees 2.05 eV. The energy that the atoms then give to phonons is uncertain, since before they move the captured carrier may lie partly in a band, so it isn't given, and nor is what follows from it. Any error in HSE06's gap passes into these energies. The hole is taken from its band's edge, though by this method it first traps itself in this crystal, by 0.33 eV, which would lower the zero-phonon line by as much.", "No run was made at a negative charge, since the search stops where PBEsol shows no level of the defect's own for more electrons, so such a state isn't ruled out.", "Only the nearest neighbours are listed, so longer bonds may be left out. HSE06 often makes so wide a gap too narrow, by a few tenths of an eV or, in the widest, by over 2 eV, so levels may lie further from one edge or both than is given, and one just inside the true gap may be missed. The edges' error also passes into the formation energies of charged states, and of those with a shallow or localised carrier."]}, "run_times": {"this_property": ["Our DFT code, HSE06 single point (48 atoms, 2×2×2 k-mesh): 2.1 min on 16 vCPUs (Intel Xeon).", "Our DFT code, r²SCAN single point with band energies (48 atoms, 3×3×3 k-mesh, bands at 4 k-points): 8 s on 16 vCPUs (AMD EPYC).", "Our DFT code, r²SCAN DFPT Γ-point phonons, permittivity and Born charges with their ground state (48 atoms, 16 k-points, further k-points of its own for the field's response): 1.8 min on 16 vCPUs (AMD EPYC).", "pydefect, finite-size charge corrections, 12 runs: 3 s each on 4 vCPUs (AMD EPYC), summing to 36 s.", "Our DFT code, r²SCAN single point, 4 runs (96 atoms, 1 k-point): from 40 s (charged cell) to 68 s on 4 vCPUs (Intel Xeon), summing to 3.5 min.", "Its runs, timed or not, include those on the perfect crystal, and any on an element, but not those behind its hull of competing phases."]}}